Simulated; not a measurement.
{"material": "amorphous SiO₂/largely crystalline HfO₂ with an oxide layer of 50% La and 50% U", "family": "dipole layers between amorphous silica and largely crystalline hafnia", "design": {"dopant": "U", "codopant": "La", "share": 50}, "added_cations_1e14_per_cm2": {"La": 3.63, "U": 3.63}, "method": "Learned potentials made this structure. NEP89 quenched the two films, and PET-MAD relaxed them, and then, with every mass set to 25 u, melted the middle of the stack at 5000 K, held it at 3200 K for 4.5 ps, cooled it to 1400 K in 9 ps and then to 100 K, and relaxed it. r²SCAN at 500 eV (PAW, Γ point, dipole correction) then relaxed it for up to 12 steps, towards 0.12 eV/Å. Atoms tagged 0 stayed where the potentials put them, and those tagged 2 moved as one body. The undoped stacks' and crystalline oxides' values were calculated beforehand in the DFT code, with the same PAW files. A threshold shift is the vacuum step of a blank, which is the same stack with a layer of HfO₂, less this stack's.", "check_against_measurements": "This method missed its check: for six elements, differences between mean shifts were 0.32 V off, where 0.25 was allowed and predicting no change gives 0.44. That supports a large change's direction, and not its size. The other quantities are unchecked. No measured shift was compared for U.", "limits": "There is no silicon channel, gate metal or fixed charge, and the layer was put at the interface by hand. The potentials have no explicit long-range electrostatics. PET-MAD's energies favour large dipoles more than r²SCAN's do, so it probably exaggerates differences between layers. The slab's free faces can set its gap. The melt's height is fixed by an assumed volume for each oxide, which the added thickness mostly repeats.", "note": "This is one small glass. Its step scatters from glass to glass by 0.6 to 1.2 V, depending on the layer, so only the mean of many is a prediction. A state's shares are as the DFT code divides it among the atoms, and another division would give other shares.", "zero_of_the_shifts": "The blank only adds HfO₂ to HfO₂, which should shift nothing, yet its vacuum step lies 0.26 ± 0.05 V from that of the stack with no layer, for an unknown cause. So the zero of these shifts is unsure by about that much, and those from the blank were mostly more negative than the measured ones.", "threshold_shift_of_all_cells_V": {"mean": -0.339, "standard_error": 0.064, "cells": 125, "mean_from_the_stack_with_no_layer": -0.081}, "r2SCAN": {"vacuum_step_hafnia_less_silica_eV": -0.659, "slab_gap_eV": 0.936, "highest_filled_state_shares": {"O": 0.93, "Si": 0.0, "Hf": 0.02, "U": 0.01, "La": 0.04}, "lowest_empty_state_shares": {"O": 0.08, "Si": 0.0, "Hf": 0.0, "U": 0.92, "La": 0.0}, "threshold_shift_V": -1.163, "largest_force_left_eV_per_angstrom": 0.101, "dopants": {"La": {"effective_coordination_number": 5.06, "oxygen_bond_angstrom": 2.426, "share_of_its_oxygens_on_Si": 0.25, "share_of_its_oxygens_on_Hf": 0.6}, "U": {"effective_coordination_number": 4.01, "oxygen_bond_angstrom": 1.988, "share_of_its_oxygens_on_Si": 0.25, "share_of_its_oxygens_on_Hf": 0.5}}, "Si_O_Si_bridges": 44, "oxygens_on_one_Si": 8, "O_O_bonds": 0}, "structure_from_the_learned_potentials": {"cell_angstrom": [10.5, 10.5, 30.0], "elements": "O O Si O O O O O O Si Si Si Si O O Si O Si O O O Si Si O O Si O O Si O O O O Si O Si Si O O Si O O O O O O O O Si O O O Si O O O O Si Si Si Si O Si Si O O O O O Si O O Hf O O Hf O Hf Hf O O O Hf Hf O O Hf O Hf O Hf O O O Hf O Hf O O O O O Hf O O O O O O O O O O O O O O O O Hf O O Hf Hf O O O Hf O O Hf Hf O O O Hf O O Hf Hf O Hf Hf Hf O O O O O O O U U O La O U O O La La U O La O O O O O O", "tags": "11001001010010001110111011101010100111100110100101100101011000010011101021212121212121112222221211111221222211121111211111121122221122221221212211111111111111111111111111", "positions_angstrom": [[10.499, 2.19, 12.807], [4.528, 8.378, 9.93], [0.344, 5.976, 6.203], [9.718, 9.804, 5.392], [4.366, 2.741, 10.588], [4.152, 6.838, 7.89], [7.251, 0.693, 5.276], [9.821, 2.321, 10.194], [0.529, 8.757, 7.511], [8.372, 9.787, 10.602], [0.458, 9.596, 8.883], [3.5, 6.407, 6.463], [2.879, 5.683, 12.879], [6.832, 5.11, 6.754], [0.654, 3.058, 7.935], [5.507, 4.121, 6.622], [7.077, 10.28, 9.755], [0.674, 7.324, 13.79], [7.972, 5.652, 9.184], [6.113, 8.684, 7.896], [1.884, 2.496, 10.187], [5.346, 3.657, 9.717], [7.094, 5.009, 10.388], [4.323, 5.068, 6.006], [0.756, 8.102, 12.359], [1.66, 9.187, 11.567], [1.339, 5.851, 13.45], [5.189, 3.599, 8.13], [0.633, 2.115, 9.247], [5.562, 2.706, 5.75], [7.087, 6.655, 14.942], [8.28, 10.356, 7.48], [6.376, 3.718, 14.035], [6.818, 10.139, 8.163], [4.544, 0.043, 5.36], [1.305, 1.201, 13.114], [2.945, 2.85, 11.375], [5.572, 7.895, 12.406], [9.551, 9.348, 9.621], [5.759, 1.071, 5.913], [3.595, 9.379, 7.51], [3.326, 6.719, 11.715], [6.934, 3.397, 10.07], [9.48, 6.137, 7.133], [2.715, 1.854, 12.626], [8.721, 3.647, 7.484], [3.735, 7.748, 5.501], [1.564, 9.053, 9.944], [0.486, 8.895, 5.876], [8.78, 0.418, 11.665], [9.585, 7.069, 14.165], [1.92, 6.02, 6.681], [4.563, 8.34, 8.314], [8.092, 2.782, 12.272], [1.916, 9.595, 5.432], [3.731, 5.862, 14.247], [0.292, 7.362, 5.307], [4.24, 8.04, 11.494], [7.654, 4.068, 13.143], [8.717, 0.44, 6.008], [3.476, 9.358, 5.882], [0.119, 4.393, 5.725], [10.071, 3.192, 6.719], [9.32, 1.94, 11.693], [9.642, 1.796, 6.006], [0.574, 0.648, 8.507], [3.224, 9.218, 11.993], [1.014, 0.092, 11.968], [5.471, 5.252, 10.206], [8.234, 5.179, 7.621], [8.079, 8.426, 11.432], [5.866, 0.78, 7.51], [6.681, 5.928, 23.197], [3.052, 3.512, 17.378], [4.932, 7.042, 22.906], [6.803, 1.753, 19.283], [6.68, 4.555, 24.669], [5.023, 4.376, 20.521], [1.434, 3.265, 24.297], [9.468, 9.944, 16.038], [3.183, 4.556, 24.668], [6.722, 0.484, 21.061], [8.432, 8.515, 24.293], [1.447, 9.539, 20.557], [1.435, 9.77, 22.71], [1.145, 0.831, 14.648], [8.48, 4.256, 20.607], [10.181, 3.139, 20.935], [3.181, 5.928, 23.195], [3.181, 9.805, 24.669], [10.182, 0.682, 23.193], [10.182, 4.558, 24.67], [3.182, 2.115, 24.724], [6.682, 7.365, 24.722], [10.153, 6.935, 19.194], [1.433, 4.519, 22.713], [6.816, 6.899, 19.288], [10.237, 5.673, 20.97], [8.482, 8.194, 18.9], [1.433, 5.587, 18.972], [10.413, 4.25, 16.043], [8.43, 4.52, 22.714], [8.432, 3.264, 24.297], [5.099, 0.507, 19.0], [10.182, 2.116, 24.721], [3.181, 7.364, 24.72], [4.932, 1.793, 22.907], [10.182, 7.368, 24.721], [8.868, 4.485, 14.074], [6.717, 5.69, 21.065], [4.936, 5.948, 19.212], [8.43, 9.769, 22.709], [3.367, 3.169, 20.353], [10.14, 0.387, 21.028], [10.165, 8.382, 20.764], [3.419, 8.47, 20.385], [8.431, 7.044, 22.905], [3.113, 5.642, 21.037], [1.372, 0.328, 19.095], [9.014, 5.641, 15.776], [10.457, 1.507, 17.333], [7.503, 5.327, 11.964], [10.17, 1.674, 19.318], [6.682, 0.679, 23.196], [4.962, 8.727, 15.331], [3.17, 0.403, 21.085], [10.181, 9.808, 24.663], [1.433, 8.515, 24.293], [4.932, 9.766, 22.712], [1.433, 1.796, 22.906], [8.451, 9.512, 20.568], [1.395, 4.268, 20.587], [4.933, 4.517, 22.711], [6.683, 2.115, 24.722], [6.682, 9.806, 24.668], [4.932, 8.512, 24.295], [8.503, 2.889, 19.068], [8.432, 1.796, 22.905], [3.182, 0.679, 23.197], [3.043, 6.858, 19.264], [1.432, 7.045, 22.904], [4.904, 9.863, 20.63], [10.181, 5.93, 23.197], [4.933, 3.264, 24.295], [10.098, 6.703, 17.102], [2.854, 4.296, 12.053], [8.373, 0.31, 19.029], [3.015, 0.757, 17.136], [6.226, 7.619, 17.485], [6.502, 8.486, 20.487], [8.419, 5.645, 19.108], [7.536, 7.694, 13.249], [4.908, 7.008, 15.858], [3.229, 7.096, 17.257], [1.866, 5.257, 16.381], [7.522, 9.304, 14.197], [3.156, 1.942, 18.574], [6.658, 3.162, 20.803], [4.955, 5.236, 16.441], [9.614, 2.03, 15.49], [7.538, 9.642, 16.851], [6.004, 3.239, 16.213], [1.454, 7.932, 15.037], [1.116, 9.716, 16.63], [4.692, 2.18, 15.664], [7.541, 4.36, 16.576], [7.167, 1.562, 16.896], [1.267, 2.921, 19.086], [1.353, 8.164, 18.945], [5.43, 3.132, 18.553]]}, "structure_after_r2SCAN": {"cell_angstrom": [10.5, 10.5, 30.0], "elements": "O O Si O O O O O O Si Si Si Si O O Si O Si O O O Si Si O O Si O O Si O O O O Si O Si Si O O Si O O O O O O O O Si O O O Si O O O O Si Si Si Si O Si Si O O O O O Si O O Hf O O Hf O Hf Hf O O O Hf Hf O O Hf O Hf O Hf O O O Hf O Hf O O O O O Hf O O O O O O O O O O O O O O O O Hf O O Hf Hf O O O Hf O O Hf Hf O O O Hf O O Hf Hf O Hf Hf Hf O O O O O O O U U O La O U O O La La U O La O O O O O O", "tags": "11001001010010001110111011101010100111100110100101100101011000010011101021212121212121112222221211111221222211121111211111121122221122221221212211111111111111111111111111", "positions_angstrom": [[10.545, 2.188, 12.733], [4.527, 8.4, 9.926], [0.344, 5.976, 6.203], [9.718, 9.804, 5.392], [4.416, 2.718, 10.586], [4.152, 6.838, 7.89], [7.251, 0.693, 5.276], [9.836, 2.329, 10.162], [0.529, 8.757, 7.511], [8.365, 9.803, 10.573], [0.458, 9.596, 8.883], [3.5, 6.407, 6.463], [2.73, 5.652, 12.69], [6.832, 5.11, 6.754], [0.654, 3.058, 7.935], [5.507, 4.121, 6.622], [7.077, 10.335, 9.744], [0.573, 7.314, 13.623], [7.984, 5.683, 9.165], [6.113, 8.684, 7.896], [1.94, 2.403, 10.114], [5.37, 3.643, 9.709], [7.107, 5.008, 10.336], [4.323, 5.068, 6.006], [0.601, 8.1, 12.188], [1.627, 9.15, 11.51], [1.191, 5.834, 13.24], [5.189, 3.599, 8.13], [0.646, 2.101, 9.225], [5.562, 2.706, 5.75], [7.01, 6.571, 14.695], [8.28, 10.356, 7.48], [6.287, 3.748, 13.836], [6.818, 10.139, 8.163], [4.544, 0.043, 5.36], [1.349, 1.184, 13.024], [2.964, 2.8, 11.304], [5.476, 7.707, 12.374], [9.553, 9.347, 9.616], [5.759, 1.071, 5.913], [3.595, 9.379, 7.51], [3.201, 6.663, 11.51], [6.971, 3.399, 10.017], [9.48, 6.137, 7.133], [2.771, 1.821, 12.57], [8.721, 3.647, 7.484], [3.735, 7.748, 5.501], [1.596, 9.038, 9.887], [0.486, 8.895, 5.876], [8.813, 0.397, 11.655], [9.504, 7.025, 14.05], [1.92, 6.02, 6.681], [4.563, 8.34, 8.314], [8.11, 2.75, 12.228], [1.916, 9.595, 5.432], [3.577, 5.827, 14.048], [0.292, 7.362, 5.307], [4.17, 7.96, 11.446], [7.64, 4.044, 13.065], [8.717, 0.44, 6.008], [3.476, 9.358, 5.882], [0.119, 4.393, 5.725], [10.071, 3.192, 6.719], [9.345, 1.925, 11.648], [9.642, 1.796, 6.006], [0.574, 0.648, 8.507], [3.168, 9.117, 12.017], [1.036, 0.09, 11.878], [5.485, 5.237, 10.2], [8.234, 5.179, 7.621], [7.979, 8.412, 11.316], [5.866, 0.78, 7.51], [6.796, 5.977, 22.859], [3.241, 3.284, 16.916], [5.047, 7.091, 22.568], [6.919, 1.79, 18.982], [6.794, 4.604, 24.331], [5.123, 4.395, 20.199], [1.548, 3.314, 23.959], [9.363, 10.045, 15.759], [3.298, 4.605, 24.33], [6.832, 0.522, 20.732], [8.547, 8.564, 23.955], [1.54, 9.556, 20.259], [1.55, 9.819, 22.372], [1.195, 0.817, 14.547], [8.592, 4.302, 20.268], [10.31, 3.18, 20.594], [3.296, 5.977, 22.856], [3.296, 9.854, 24.331], [10.297, 0.731, 22.855], [10.297, 4.607, 24.332], [3.297, 2.164, 24.386], [6.797, 7.414, 24.384], [10.244, 6.973, 18.902], [1.548, 4.568, 22.375], [6.908, 6.914, 18.948], [10.327, 5.712, 20.629], [8.565, 8.212, 18.593], [1.559, 5.6, 18.661], [10.357, 4.202, 15.989], [8.545, 4.569, 22.376], [8.547, 3.313, 23.958], [5.26, 0.472, 18.647], [10.297, 2.165, 24.383], [3.296, 7.413, 24.381], [5.047, 1.842, 22.568], [10.297, 7.416, 24.383], [8.829, 4.432, 14.033], [6.843, 5.73, 20.711], [5.02, 5.968, 18.896], [8.545, 9.818, 22.371], [3.437, 3.209, 20.086], [10.241, 0.424, 20.705], [10.251, 8.424, 20.46], [3.518, 8.518, 20.081], [8.546, 7.093, 22.567], [3.212, 5.69, 20.715], [1.464, 0.358, 18.815], [8.982, 5.571, 15.749], [10.577, 1.478, 17.057], [7.565, 5.314, 11.891], [10.273, 1.711, 19.018], [6.796, 0.728, 22.858], [4.886, 8.79, 15.162], [3.302, 0.479, 20.703], [10.296, 9.857, 24.324], [1.548, 8.564, 23.955], [5.046, 9.815, 22.374], [1.548, 1.845, 22.568], [8.541, 9.549, 20.244], [1.523, 4.284, 20.267], [5.048, 4.566, 22.373], [6.798, 2.164, 24.384], [6.797, 9.855, 24.33], [5.047, 8.561, 23.957], [8.614, 2.921, 18.751], [8.546, 1.844, 22.567], [3.296, 0.728, 22.859], [3.142, 6.9, 18.981], [1.546, 7.094, 22.566], [5.029, 9.877, 20.306], [10.296, 5.979, 22.859], [5.048, 3.312, 23.957], [10.213, 6.735, 16.832], [2.725, 4.252, 11.903], [8.479, 0.346, 18.711], [3.144, 0.643, 16.967], [6.286, 7.583, 17.136], [6.589, 8.513, 20.135], [8.513, 5.654, 18.71], [7.51, 7.568, 13.073], [4.838, 7.031, 15.568], [3.228, 7.116, 16.965], [1.904, 5.092, 16.237], [7.43, 9.195, 13.982], [3.25, 1.859, 18.36], [6.778, 3.21, 20.484], [4.855, 5.254, 16.151], [9.542, 1.994, 15.305], [7.421, 9.706, 16.558], [5.858, 3.221, 15.986], [1.417, 8.004, 14.769], [1.076, 9.72, 16.386], [4.874, 1.925, 15.266], [7.376, 4.394, 16.403], [7.177, 1.642, 16.668], [1.408, 2.956, 18.722], [1.444, 8.181, 18.673], [5.43, 3.121, 18.333]]}, "run_times": ["melt and quench of 2 cells with the learned potential PET-MAD, 64 runs (170 atoms): 2,102 to 7,234 s each on 4 vCPUs (AMD EPYC, Intel Xeon).", "r²SCAN relaxation, 128 runs (170 atoms): 391 to 4,549 s each on 16 vCPUs (AMD EPYC, Intel Xeon).", "HSE06 single point, 4 runs (170 atoms): 601 to 2,364 s each on 16 vCPUs (AMD EPYC, Intel Xeon)."]}